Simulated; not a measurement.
{"formula": "BaMgAg4In2", "space_group": "R-3m", "property": "plasma frequency and Fermi velocity", "method": {"name": "r²SCAN", "program": "The DFT code and BoltzTraP2 26.3.1", "known_error": "In our tests on 28 metals, its plasma frequencies missed the measured ones by 13% in the median and were mostly too high, most of all in the magnets Fe and FeSn, at 1.7 and 2.6 times the measured."}, "notes": ["BoltzTraP2 interpolated the bands from 319 irreducible k-points. The sums over the Fermi surface are at 300 K, without spin–orbit coupling. The plasma frequency is Drude's, unscreened. All electrons are taken to have one mean free path λ, which isn't calculated. Correlations that make electrons heavier are left out."], "values": {"plasma_frequency_eV": 5.01, "rms_fermi_velocity_1e5_m_per_s": 7.1, "resistivity_times_mean_free_path_1e-16_ohm_m2": 15.7, "lowest_plasma_frequency_eV": 2.97, "highest_plasma_frequency_eV": 5.76, "resistivity_times_mean_free_path_along_best_axis_1e-16_ohm_m2": 12.3, "resistivity_times_mean_free_path_along_worst_axis_1e-16_ohm_m2": 34.7}, "structure": {"cell": {"a": 4.722, "c": 29.508}, "sites": [["Ba", "3a", 0, 0, 0], ["Mg", "3b", 0, 0, 0.5], ["Ag", "6c", 0, 0, 0.1382], ["Ag", "6c", 0, 0, 0.4082], ["In", "6c", 0, 0, 0.2396]], "relaxed_in": "r²SCAN", "starting_structure": "a calculated one from the Alexandria database"}, "ground_state": {"method": "r²SCAN", "program": "dft", "energy_above_hull_meV_per_atom": 93, "magnetic_order": "none"}, "notes_on_the_results": {"notes": ["The plasma frequency is 5.76 eV in the ab plane and 2.97 along c, with a root mean square of 5.01. On their own k-mesh, these sums have 0.45 states per eV and atom at the Fermi level.", "The resistivity times λ is 12.3 × 10⁻¹⁶ Ω m² in the ab plane and 34.7 along c, with a harmonic mean of 15.7."]}, "run_times": {"this_property": ["r²SCAN single point with band energies (8 atoms, 338 k-points, bands at 50 k-points): 22 s on 4 vCPUs (AMD EPYC).", "r²SCAN single point with band energies, 4 runs (8 atoms, 338 k-points): from 12 s (bands at 132 k-points) to 20 s (bands at 319 k-points) on 16 vCPUs (AMD EPYC), summing to 68 s.", "BoltzTraP2, band interpolation and Boltzmann transport, 3 runs (8 atoms, 6 bands): from 11 s (50 irreducible k-points) to 15 s (319 irreducible k-points) on 4 vCPUs (Intel Xeon), summing to 38 s.", "Together these used 22 vCPU-minutes."]}}